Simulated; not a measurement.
{"formula": "Mg2HgCdSe4", "space_group": "I-42m", "property": "band gap under pressure", "method": {"name": "r²SCAN+rVV10, from cells of slightly less and more volume with the shape and atoms relaxed, at 0 K", "program": "dft", "known_error": "In our tests of r²SCAN on nine mostly stiff crystals without moments, the gap's dE/d ln V was on average 1.0 eV from the measured one and its dE/dP 7 meV per GPa, though a soft crystal's error per GPa can be many times that."}, "notes": ["The slopes leave out spin–orbit coupling, which can change them.", "The remaining notes are on the crystal's structure and ground state.", "The gap in r²SCAN+rVV10 is typically 20 to 30% too narrow, by our tests.", "With spin–orbit coupling a gap in r²SCAN+rVV10 is usually too narrow, so it needn't be nearer the real one than the gap without."], "values": {"gap_slope_with_pressure_meV_per_GPa": 54.8, "gap_slope_with_log_volume_eV": -2.84, "least_direct_gap_slope_with_log_volume_eV": -2.84, "hydrostatic_bulk_modulus_GPa": 51.9}, "structure": {"cell": {"a": 6.047, "c": 11.946}, "sites": [["Mg", "4d", 0, 0.5, 0.25], ["Hg", "2a", 0, 0, 0], ["Cd", "2b", 0, 0, 0.5], ["Se", "8i", 0.2481, 0.2481, 0.3686]], "relaxed_in": "r²SCAN+rVV10", "starting_structure": "a calculated one from the Alexandria database"}, "ground_state": {"method": "r²SCAN+rVV10", "program": "dft", "energy_above_hull_meV_per_atom": 26, "band_gap_eV": 1.5, "band_gap_with_spin_orbit_eV": 1.39, "magnetic_order": "none"}, "notes_on_the_results": {"notes": ["With 2% less and more volume (steps of 0.02 in ln V), and the shape and atoms relaxed, the pressure changes by +1.08 and −0.99 GPa, which is a bulk modulus of 51.9 GPa. Each 1% of volume changes a by 0.30% and c by 0.39%.", "The r²SCAN+rVV10 gap changes by +57 meV when squeezed and by −57 meV when stretched, so dE/d ln V is −2.84 eV and dE/dP is 54.8 meV per GPa.", "The gap stays direct, so the least direct gap has nearly the same slope."]}, "run_times": {"this_property": ["r²SCAN+rVV10 relaxation in a fixed cell, 5 runs (8 atoms, 200 k-points): from 8 s (1 step) to 13 s (3 steps) on 16 vCPUs (AMD EPYC), summing to 50 s.", "r²SCAN+rVV10 single point with band energies, 3 runs (8 atoms, 75 k-points): from 17 s (bands at 31 k-points) to 19 s (bands at 37 k-points) on 4 vCPUs (Intel Xeon), summing to 55 s.", "Together these used 17 vCPU-minutes."]}}